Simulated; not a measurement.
{"material": "amorphous SiO₂/largely crystalline HfO₂ with an oxide layer of 75% Pb and 25% Sc", "family": "dipole layers between amorphous silica and largely crystalline hafnia", "design": {"dopant": "Sc", "codopant": "Pb", "share": 75}, "added_cations_1e14_per_cm2": {"Pb": 5.44, "Sc": 1.81}, "method": "Learned potentials made this structure. NEP89 quenched the two films, and PET-MAD relaxed them, and then, with every mass set to 25 u, melted the middle of the stack at 5000 K, held it at 3200 K for 4.5 ps, cooled it to 1400 K in 9 ps and then to 100 K, and relaxed it. r²SCAN at 500 eV (PAW, Γ point, dipole correction) then relaxed it for up to 12 steps, towards 0.12 eV/Å. Atoms tagged 0 stayed where the potentials put them, and those tagged 2 moved as one body. The undoped stacks' and crystalline oxides' values were calculated beforehand in the DFT code, with the same PAW files. A threshold shift is the vacuum step of a blank, which is the same stack with a layer of HfO₂, less this stack's.", "check_against_measurements": "This method missed its check: for six elements, differences between mean shifts were 0.32 V off, where 0.25 was allowed and predicting no change gives 0.44. That supports a large change's direction, and not its size. The other quantities are unchecked. No measured shift was compared for Pb. Measured with Sc alone, in other stacks: −0.05 V for a whole film of its oxide, with fixed charge taken out (Adachi et al., ECS Transactions 11(4), 157, 2007).", "limits": "There is no silicon channel, gate metal or fixed charge, and the layer was put at the interface by hand. The potentials have no explicit long-range electrostatics. PET-MAD's energies favour large dipoles more than r²SCAN's do, so it probably exaggerates differences between layers. The slab's free faces can set its gap. The melt's height is fixed by an assumed volume for each oxide, which the added thickness mostly repeats.", "note": "This is one small glass. Its step scatters from glass to glass by 0.6 to 1.2 V, depending on the layer, so only the mean of many is a prediction. A state's shares are as the DFT code divides it among the atoms, and another division would give other shares.", "zero_of_the_shifts": "The blank only adds HfO₂ to HfO₂, which should shift nothing, yet its vacuum step lies 0.26 ± 0.05 V from that of the stack with no layer, for an unknown cause. So the zero of these shifts is unsure by about that much, and those from the blank were mostly more negative than the measured ones.", "threshold_shift_of_all_cells_V": {"mean": -0.781, "standard_error": 0.069, "cells": 127, "mean_from_the_stack_with_no_layer": -0.507}, "r2SCAN": {"vacuum_step_hafnia_less_silica_eV": -1.074, "slab_gap_eV": 2.955, "highest_filled_state_shares": {"Si": 0.0, "O": 0.67, "Hf": 0.03, "Sc": 0.02, "Pb": 0.28}, "lowest_empty_state_shares": {"Si": 0.01, "O": 0.38, "Hf": 0.13, "Sc": 0.02, "Pb": 0.46}, "threshold_shift_V": -0.527, "largest_force_left_eV_per_angstrom": 0.081, "dopants": {"Pb": {"effective_coordination_number": 3.32, "oxygen_bond_angstrom": 2.321, "share_of_its_oxygens_on_Si": 0.29, "share_of_its_oxygens_on_Hf": 0.76}, "Sc": {"effective_coordination_number": 5.03, "oxygen_bond_angstrom": 2.073, "share_of_its_oxygens_on_Si": 0.27, "share_of_its_oxygens_on_Hf": 0.64}}, "Si_O_Si_bridges": 44, "oxygens_on_one_Si": 8, "O_O_bonds": 0}, "structure_from_the_learned_potentials": {"cell_angstrom": [10.5, 10.5, 29.0], "elements": "Si Si Si Si O Si O O O O O O O O Si O Si O O O O Si Si O Si O Si Si O Si O Si O O Si O O Si Si O Si O O O Si O Si O O O O O O O O Si O O O Si O O O O O O Si O O O Si O O O O Hf Hf Hf O O Hf O Hf O Hf O O Hf O O Hf Hf O O Hf Hf O O Hf Hf O O O O Hf O O Hf O Hf O O Hf O O O O O O O Hf O O O O Hf Hf O O O O O Hf Hf O O O O O O O O Hf Hf Sc O Pb Sc Pb O O Pb O O Pb O Pb O Pb O O", "tags": "10110101010010101001100110010000001010010001110011011111001011010101111012222222211112211112212111111122111221212121221211121121221112221212222211111111111111111", "positions_angstrom": [[4.309, 1.204, 10.593], [0.029, 0.477, 6.016], [3.136, 4.888, 11.739], [1.415, 1.038, 9.658], [0.359, 4.674, 5.377], [9.412, 2.526, 10.792], [9.82, 3.483, 7.399], [8.766, 1.236, 11.53], [0.684, 6.24, 7.587], [7.044, 9.806, 11.977], [0.181, 1.954, 5.365], [3.672, 9.9, 7.669], [10.262, 7.574, 9.799], [10.15, 7.222, 5.388], [4.498, 3.912, 9.307], [7.643, 7.976, 5.466], [10.304, 6.182, 8.94], [6.54, 6.491, 7.264], [8.519, 3.264, 5.096], [4.962, 10.456, 9.798], [1.422, 8.15, 11.904], [5.299, 6.483, 8.276], [2.772, 0.63, 7.067], [2.249, 7.282, 15.546], [8.397, 10.145, 11.229], [7.267, 3.893, 7.319], [9.726, 9.904, 8.537], [2.459, 8.544, 16.492], [4.418, 3.445, 7.768], [9.18, 8.419, 5.893], [9.658, 9.838, 5.217], [4.358, 3.107, 6.197], [4.987, 6.878, 5.185], [2.139, 1.494, 8.295], [0.167, 4.991, 11.602], [1.559, 10.446, 6.225], [4.765, 1.185, 12.12], [0.732, 6.16, 5.957], [6.57, 6.749, 5.676], [5.274, 7.996, 8.855], [3.713, 6.039, 5.848], [9.44, 8.628, 7.512], [3.912, 6.239, 7.452], [5.039, 2.566, 10.047], [4.23, 9.216, 9.05], [3.434, 6.476, 11.595], [8.556, 4.02, 8.273], [9.779, 0.637, 7.461], [4.085, 4.154, 12.795], [9.998, 6.401, 12.114], [2.232, 6.563, 5.455], [0.347, 2.115, 10.18], [5.446, 5.257, 9.344], [9.521, 9.104, 11.839], [8.442, 3.12, 9.621], [10.429, 7.84, 11.416], [7.074, 5.351, 5.026], [8.817, 5.601, 8.596], [9.661, 3.736, 11.867], [9.993, 3.36, 5.788], [0.442, 5.122, 10.001], [2.683, 1.026, 10.666], [3.708, 4.437, 5.5], [0.627, 10.124, 9.39], [3.584, 1.677, 6.108], [1.592, 4.728, 12.31], [7.146, 3.866, 5.694], [3.195, 4.285, 10.199], [3.08, 8.6, 10.004], [8.502, 10.002, 9.596], [3.008, 8.042, 11.55], [5.812, 2.971, 5.464], [8.122, 4.497, 16.457], [0.783, 6.646, 23.922], [7.786, 6.646, 23.915], [4.286, 0.027, 22.444], [6.035, 2.692, 23.545], [7.785, 0.029, 22.446], [6.035, 4.162, 22.152], [9.537, 6.691, 21.959], [9.534, 2.691, 23.551], [5.966, 0.362, 18.328], [4.382, 9.516, 18.55], [5.964, 5.582, 18.362], [0.703, 9.576, 18.61], [6.036, 6.69, 21.959], [9.536, 4.163, 22.16], [4.308, 4.258, 18.784], [4.273, 2.83, 20.199], [4.229, 5.55, 20.334], [7.804, 9.567, 18.461], [7.786, 5.277, 22.442], [7.781, 3.839, 23.972], [0.846, 5.558, 20.27], [0.786, 5.279, 22.447], [7.7, 4.342, 18.52], [0.813, 2.828, 19.981], [7.814, 8.087, 20.033], [9.709, 3.106, 16.106], [2.538, 1.697, 19.864], [2.702, 3.029, 18.141], [5.57, 0.926, 14.43], [2.532, 1.443, 21.962], [2.534, 9.415, 22.161], [9.558, 1.72, 19.842], [0.813, 0.31, 20.31], [0.497, 4.724, 16.15], [0.783, 0.029, 22.447], [6.037, 1.439, 21.962], [6.071, 6.992, 19.82], [2.531, 6.694, 21.964], [7.82, 2.842, 19.961], [4.285, 5.278, 22.443], [4.289, 0.285, 20.272], [4.287, 6.644, 23.917], [7.778, 5.555, 20.25], [9.534, 9.414, 22.156], [4.286, 3.837, 23.97], [4.247, 8.051, 19.982], [6.036, 9.412, 22.155], [6.052, 1.687, 19.866], [7.764, 0.315, 20.238], [3.843, 9.399, 16.456], [0.784, 1.397, 23.922], [8.63, 1.968, 14.92], [9.53, 6.992, 19.865], [2.535, 2.691, 23.547], [9.541, 8.314, 18.193], [7.784, 9.088, 23.972], [0.782, 9.089, 23.973], [0.629, 1.716, 15.901], [1.132, 9.504, 16.485], [2.514, 6.891, 19.827], [2.534, 7.942, 23.549], [4.286, 9.086, 23.971], [0.785, 3.839, 23.975], [0.804, 8.095, 20.039], [7.785, 1.396, 23.921], [9.6, 0.342, 18.394], [4.284, 1.395, 23.916], [2.535, 4.164, 22.158], [9.534, 1.442, 21.965], [6.035, 7.94, 23.545], [9.534, 7.94, 23.545], [0.849, 4.33, 18.63], [6.075, 8.364, 18.254], [2.752, 1.344, 16.263], [5.412, 10.034, 13.05], [2.634, 5.2, 15.683], [2.636, 5.538, 18.241], [7.916, 9.994, 16.458], [6.717, 1.464, 16.168], [9.546, 5.64, 18.361], [9.557, 3.038, 18.114], [9.693, 10.419, 15.042], [3.92, 8.87, 12.557], [5.895, 2.876, 13.016], [2.529, 0.329, 18.358], [9.367, 6.437, 16.253], [5.955, 3.11, 18.307], [2.474, 8.206, 18.144]]}, "structure_after_r2SCAN": {"cell_angstrom": [10.5, 10.5, 29.0], "elements": "Si Si Si Si O Si O O O O O O O O Si O Si O O O O Si Si O Si O Si Si O Si O Si O O Si O O Si Si O Si O O O Si O Si O O O O O O O O Si O O O Si O O O O O O Si O O O Si O O O O Hf Hf Hf O O Hf O Hf O Hf O O Hf O O Hf Hf O O Hf Hf O O Hf Hf O O O O Hf O O Hf O Hf O O Hf O O O O O O O Hf O O O O Hf Hf O O O O O Hf Hf O O O O O O O O Hf Hf Sc O Pb Sc Pb O O Pb O O Pb O Pb O Pb O O", "tags": "10110101010010101001100110010000001010010001110011011111001011010101111012222222211112211112212111111122111221212121221211121121221112221212222211111111111111111", "positions_angstrom": [[4.306, 1.203, 10.618], [0.029, 0.477, 6.016], [3.162, 4.896, 11.742], [1.418, 1.034, 9.66], [0.359, 4.674, 5.377], [9.411, 2.52, 10.787], [9.82, 3.483, 7.399], [8.754, 1.23, 11.522], [0.684, 6.24, 7.587], [7.036, 9.761, 11.897], [0.181, 1.954, 5.365], [3.672, 9.9, 7.669], [10.29, 7.569, 9.796], [10.15, 7.222, 5.388], [4.5, 3.915, 9.307], [7.643, 7.976, 5.466], [10.31, 6.174, 8.942], [6.54, 6.491, 7.264], [8.519, 3.264, 5.096], [4.955, 10.466, 9.806], [1.437, 8.183, 11.925], [5.299, 6.483, 8.276], [2.772, 0.63, 7.067], [2.942, 7.253, 15.715], [8.411, 10.134, 11.216], [7.267, 3.893, 7.319], [9.726, 9.904, 8.537], [3.165, 8.526, 16.647], [4.418, 3.445, 7.768], [9.18, 8.419, 5.893], [9.658, 9.838, 5.217], [4.358, 3.107, 6.197], [4.987, 6.878, 5.185], [2.139, 1.494, 8.295], [0.194, 4.976, 11.589], [1.559, 10.446, 6.225], [4.777, 1.184, 12.146], [0.732, 6.16, 5.957], [6.57, 6.749, 5.676], [5.27, 8.0, 8.85], [3.713, 6.039, 5.848], [9.44, 8.628, 7.512], [3.912, 6.239, 7.452], [5.027, 2.568, 10.063], [4.23, 9.222, 9.058], [3.431, 6.492, 11.607], [8.556, 4.02, 8.273], [9.779, 0.637, 7.461], [4.153, 4.171, 12.763], [10.044, 6.393, 12.102], [2.232, 6.563, 5.455], [0.341, 2.104, 10.172], [5.46, 5.252, 9.336], [9.531, 9.097, 11.828], [8.436, 3.118, 9.62], [10.456, 7.839, 11.413], [7.074, 5.351, 5.026], [8.817, 5.601, 8.596], [9.674, 3.73, 11.856], [9.993, 3.36, 5.788], [0.447, 5.102, 9.986], [2.68, 1.03, 10.68], [3.708, 4.437, 5.5], [0.631, 10.119, 9.384], [3.584, 1.677, 6.108], [1.617, 4.694, 12.291], [7.146, 3.866, 5.694], [3.202, 4.308, 10.192], [3.089, 8.616, 10.024], [8.504, 10.005, 9.585], [3.027, 8.062, 11.574], [5.812, 2.971, 5.464], [8.834, 4.548, 16.64], [1.513, 6.662, 24.068], [8.516, 6.662, 24.06], [5.016, 0.043, 22.59], [6.765, 2.708, 23.69], [8.515, 0.045, 22.592], [6.765, 4.178, 22.298], [10.268, 6.707, 22.105], [10.264, 2.708, 23.697], [6.685, 0.364, 18.463], [5.108, 9.513, 18.691], [6.69, 5.583, 18.529], [1.418, 9.571, 18.759], [6.766, 6.706, 22.105], [10.266, 4.179, 22.306], [5.044, 4.246, 18.94], [5.001, 2.84, 20.352], [4.957, 5.558, 20.477], [8.515, 9.583, 18.592], [8.516, 5.293, 22.587], [8.511, 3.856, 24.118], [1.584, 5.56, 20.415], [1.516, 5.295, 22.593], [8.422, 4.345, 18.696], [1.525, 2.828, 20.107], [8.542, 8.102, 20.168], [10.345, 3.137, 16.268], [3.259, 1.696, 20.007], [3.434, 3.002, 18.288], [6.005, 0.942, 14.348], [3.262, 1.459, 22.108], [3.264, 9.431, 22.306], [10.269, 1.718, 19.99], [1.545, 0.317, 20.454], [1.257, 4.669, 16.381], [1.513, 0.046, 22.593], [6.767, 1.456, 22.107], [6.792, 7.003, 19.966], [3.262, 6.71, 22.109], [8.537, 2.852, 20.143], [5.015, 5.294, 22.589], [5.013, 0.293, 20.409], [5.017, 6.66, 24.063], [8.512, 5.572, 20.404], [10.264, 9.43, 22.301], [5.016, 3.853, 24.116], [4.961, 8.062, 20.119], [6.766, 9.428, 22.301], [6.779, 1.688, 20.004], [8.48, 0.324, 20.377], [4.564, 9.357, 16.602], [1.515, 1.413, 24.068], [9.228, 2.002, 15.098], [10.255, 6.999, 20.017], [3.265, 2.707, 23.693], [10.259, 8.292, 18.311], [8.514, 9.104, 24.118], [1.512, 9.105, 24.119], [1.207, 1.682, 16.158], [1.856, 9.51, 16.635], [3.234, 6.886, 19.975], [3.264, 7.958, 23.694], [5.016, 9.102, 24.117], [1.515, 3.856, 24.12], [1.524, 8.104, 20.193], [8.515, 1.413, 24.067], [10.316, 0.325, 18.555], [5.014, 1.411, 24.062], [3.265, 4.18, 22.304], [10.265, 1.459, 22.111], [6.766, 7.956, 23.69], [10.264, 7.957, 23.691], [1.564, 4.32, 18.762], [6.795, 8.361, 18.399], [3.339, 1.317, 16.409], [5.497, 10.04, 13.052], [3.39, 5.184, 15.917], [3.372, 5.527, 18.386], [8.592, 10.042, 16.594], [7.239, 1.408, 16.138], [10.287, 5.632, 18.53], [10.222, 3.02, 18.271], [10.344, 10.478, 15.192], [3.946, 8.896, 12.574], [6.012, 2.879, 12.915], [3.244, 0.31, 18.509], [10.144, 6.48, 16.435], [6.698, 3.098, 18.44], [3.168, 8.181, 18.29]]}, "run_times": ["melt and quench of 2 cells with the learned potential PET-MAD, 64 runs (161 atoms): 2,574 to 8,389 s each on 4 vCPUs (AMD EPYC, Intel Xeon).", "r²SCAN relaxation, 128 runs (161 atoms): 114 to 1,259 s each on 16 vCPUs (AMD EPYC, Intel Xeon).", "HSE06 single point, 4 runs (161 atoms): 429 to 962 s each on 16 vCPUs (AMD EPYC, Intel Xeon)."]}